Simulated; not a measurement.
{"property": "core-level binding energies and their shifts (XPS)", "surface": "bare θ-TaN(0001), ending in Ta", "species": "EtSH (ethanethiol), after a reaction on the surface. It is split into C2H5 (bonded to the surface's Ta), S (bonded to the surface's Ta) and H (bonded to the surface's Ta). Within the adsorbate 1 S–C and 1 S–H bonds opened.", "structure_from": "r²SCAN+rVV10 in our DFT code relaxed it, after a search with a learned potential. That search was for the whole adsorbate and met this product on the way, so other products may lie lower, and the barrier to it wasn't calculated. In that functional it lies at -6.80 eV from the clean slab and the free adsorbate.", "series": ["Core levels of the products of the adsorption of H2S and the thiols, RSH, on bare θ-TaN(0001), ending in Ta, changing the group R", "Core levels of the products of the adsorption of ethyl compounds, EtX, on bare θ-TaN(0001), ending in Ta, changing the head group X", "Core levels of the products of the adsorption of EtSH on the bare close-packed faces of TiN, TaN and WC, changing the compound"], "slab": "The slab was cut from the bulk crystal, with 7 atomic layers, and Ta outermost on both sides. The lowest 3 are held at the bulk's places. Here its cell has 48 Ta, 36 N, 2 C, S and 6 H in all, on 0.89 nm², which makes 1.12 of the added species per nm². θ-TaN has the structure of WC, and isn't the usual hexagonal phase, ε. Barrier films are mostly cubic or amorphous. The clean face is metastable, as a rearranged form of a slab of 84 atoms lies about 2.9 eV lower in r²SCAN+rVV10.", "definition": "A binding energy is the energy that takes one electron out of that atom's core shell, with the other electrons relaxed and the nuclei held, as in the main line of an X-ray photoelectron spectrum (XPS). It counts from the Fermi level. For a shift from a gas, the clean face's work function is added. A shift is this line less the other, so that a positive one is a higher binding energy. Its initial-state part is the change in the depth of the shell's Kohn–Sham level without a hole, and its final-state part is the rest, which is negative where the hole is better screened. Satellites, multiplets and vibrations are left out.", "method": "Plane-wave PAW DFT in VASP 6.6.1, in r²SCAN, RPBE and PBEsol, all on that one structure, with a cutoff of 450 eV, real-space projectors, Gaussian smearing of 0.15 eV, a shifted 3×3 mesh, and the Coulomb kernel cut off across the vacuum. The PAW files are Ta_pv, N_GW, C, S_GW and H. Each energy is the difference of two self-consistent total energies, with and without the hole (ΔSCF). The hole is spherical and has no spin, and the rest of the core is frozen. The runs have no spin. The electron goes to the Fermi level. Our own classical correction, for a charge and its mirror image with the calculated dipole, takes out the repulsion of the hole's periodic images. Charges are Bader's, from critic2, and count the hole's own. They're only a rough guide to a shift, since a hole makes its atom's basin swell, and the border between two atoms of one element moves easily. So a species' gain of Bader electrons overstates what the hole draws from the slab, most of all where its atom is bonded to the surface. A bond here is a distance within about 0.4 Å of the sum of two covalent radii.", "scale": "The calculation gives only differences, so each functional is made to match one measured line of each element, which no shift depends on: S 2p3/2 at 170.2 eV in H2S gas (as given by Jolly, 1980); C 1s at 290.84 eV in CH4 gas (as given by Wang and Chong, 2025); Ta 4f7/2 at 21.6 eV from the Fermi level in tantalum (as given by the X-Ray Data Booklet); N 1s at 405.52 eV in NH3 gas (as given by Jana and Herbert, 2023).", "known_errors": "Our lab check was on faces of metals, clean and with atoms or small molecules. r²SCAN missed 19 measured shifts of the substrate's own top atoms by 0.07 eV on average, or 20% of their mean size (RPBE by 0.06 eV and PBEsol by 0.06 eV), and by 0.1 at most, and had the right sign in 15 of the 15 of 0.2 eV or more. It missed 34 binding energies by 0.20 eV on average, or 0.05% (RPBE by 0.26 eV and PBEsol by 0.27 eV), and by 0.7 at most. In a change of those from one species or surface to another it missed by 0.29 eV, or 23% of the changes' mean size. That met our own marks. It had no case like this one, with such a species on this sort of substrate, so these values' errors may be larger. The scale of Ta is set in a metallic crystal, and carries over to other materials less well. On such scales r²SCAN's binding energies of gases were off from measurements by -0.1 to +0.1 eV for Sn, -1.2 to -0.3 eV for Ti, -1.1 to -0.3 eV for Cr, +0.3 to +0.4 eV for Fe and +0.2 to +0.9 eV for Co (at most 0.3%), and no other element was tested. A distance between such a line and another element's has that error too, and shifts between like compounds should be surer. On the molecules by which we chose the PAW files, r²SCAN's shifts differed on average from those of all-electron PySCF, whose whole core relaxes, by 0.29 eV for S (6%; 6 molecules; 0.05 eV in the final-state part alone), 0.05 eV for C (1%; 10 molecules; 0.03 eV in the final-state part alone), 0.19 eV for Ta (6%; 3 molecules; 0.07 eV in the final-state part alone) and 0.04 eV for N (1%; 8 molecules; 0.02 eV in the final-state part alone). In tests on Al, Cu or Ru, a line moved by 0.02 eV on average and 0.07 at most with the holes twice as far apart, at the same coverage (6 holes, in PBEsol); by 0.01 eV on average and 0.02 at most with a finer k-mesh (6 holes, in PBEsol); by 0.04 eV on average and 0.14 at most with a cutoff of 600 eV and exact projectors (6 holes, in r²SCAN). At the top of a tall species the holes' distance moved one by 0.11 eV. No thicker slab of a metal was tested. No shift of a surface species from a free molecule was checked against measurements, and such a one also has the error of the face's vacuum level. The lines are for this coverage, and include the field of the species in the other cells. In three PBEsol tests outside metals, a quarter of the coverage moved a line by 0.14 to 0.37 eV, or 14 to 27% of the species' change to the vacuum level. A line also depends on its structure: bonds 0.02 Å shorter moved one molecule's Hf 4f by 0.22 eV.", "not_calculated": "The lines of 1 further sort of atom in or beside the species.", "substrate": {"about": "Its own lines are of a hole in a supercell of 128 atoms of the bulk crystal, at the slab's calculated lattice. The scales' crystals have lattices of their own, so even a pure metal's line can differ a little from the one that sets its scale.", "binding_energy_eV": {"Ta 4f7/2": {"r²SCAN": 23.52, "RPBE": 23.37, "PBEsol": 23.3}, "N 1s": {"r²SCAN": 397.9, "RPBE": 398.02, "PBEsol": 398.23}}, "clean_face's_work_function_eV": {"r²SCAN": 5.14, "RPBE": 4.93, "PBEsol": 5.16}, "work_function_with_the_species_in_r²SCAN_eV": 4.3}, "lines": [{"line": "S 2p3/2", "atom": "S1", "which_is": "S, bonded to 3 Ta of the surface", "atoms_like_it_with_itself": 1, "bond_lengths_ang": {"surface Ta": [2.37, 2.42, 2.61]}, "height_over_the_clean_face's_outermost_heavy_atom_ang": 1.8, "binding_energy_eV": {"r²SCAN": 161.45, "RPBE": 161.58, "PBEsol": 161.68}, "shifts": [{"from": "free EtSH's S bonded to H and C", "eV": {"r²SCAN": -2.58, "RPBE": -2.65, "PBEsol": -2.38}, "initial-state_part_in_r²SCAN_eV": 1.1, "final-state_part_in_r²SCAN_eV": -3.68}], "in_r²SCAN": {"bader_charge_without_and_with_the_hole_e": [-0.98, -0.7], "species'_gain_of_bader_electrons_with_the_hole": 0.74, "correction_for_the_hole's_images_already_included_eV": 0.0}}, {"line": "C 1s", "atom": "C2", "which_is": "C in C2H5, bonded to 2 H and C, and to 3 Ta of the surface", "atoms_like_it_with_itself": 1, "bond_lengths_ang": {"H": [1.13, 1.16], "C": [1.53], "surface Ta": [2.33, 2.39, 2.42]}, "height_over_the_clean_face's_outermost_heavy_atom_ang": 1.7, "binding_energy_eV": {"r²SCAN": 284.69, "RPBE": 284.77, "PBEsol": 284.88}, "shifts": [{"from": "free EtSH's C bonded to 2 H, C and S", "eV": {"r²SCAN": -1.71, "RPBE": -1.76, "PBEsol": -1.55}, "initial-state_part_in_r²SCAN_eV": 1.59, "final-state_part_in_r²SCAN_eV": -3.3}], "in_r²SCAN": {"bader_charge_without_and_with_the_hole_e": [-0.63, -1.27], "species'_gain_of_bader_electrons_with_the_hole": 0.68, "correction_for_the_hole's_images_already_included_eV": 0.0}}, {"line": "C 1s", "atom": "C3", "which_is": "C in C2H5, bonded to 3 H and C, and to Ta of the surface", "atoms_like_it_with_itself": 1, "bond_lengths_ang": {"H": [1.09, 1.09, 1.14], "C": [1.53], "surface Ta": [2.67]}, "height_over_the_clean_face's_outermost_heavy_atom_ang": 2.6, "binding_energy_eV": {"r²SCAN": 284.78, "RPBE": 284.8, "PBEsol": 284.8}, "shifts": [{"from": "free EtSH's C bonded to 3 H and C", "eV": {"r²SCAN": -0.98, "RPBE": -1.12, "PBEsol": -0.96}, "initial-state_part_in_r²SCAN_eV": 2.13, "final-state_part_in_r²SCAN_eV": -3.11}], "in_r²SCAN": {"bader_charge_without_and_with_the_hole_e": [-0.06, -1.11], "species'_gain_of_bader_electrons_with_the_hole": 0.62, "correction_for_the_hole's_images_already_included_eV": -0.02}}, {"line": "Ta 4f7/2", "atom": "Ta4", "which_is": "surface Ta bonded to H and 3 N, and to 2 C and S of the species", "atoms_like_it_with_itself": 1, "bond_lengths_ang": {"H": [2.17], "N": [2.27, 2.29, 2.3], "species C": [2.39, 2.67], "species S": [2.61]}, "height_over_the_clean_face's_outermost_heavy_atom_ang": 0.1, "binding_energy_eV": {"r²SCAN": 23.23, "RPBE": 23.16, "PBEsol": 23.15}, "shifts": [{"from": "the substrate's own line", "eV": {"r²SCAN": -0.29, "RPBE": -0.2, "PBEsol": -0.16}, "initial-state_part_in_r²SCAN_eV": 0.04, "final-state_part_in_r²SCAN_eV": -0.33}], "in_r²SCAN": {"bader_charge_without_and_with_the_hole_e": [1.14, 0.62], "correction_for_the_hole's_images_already_included_eV": 0.0}}, {"line": "Ta 4f7/2", "atom": "Ta5", "which_is": "surface Ta bonded to H and 3 N", "atoms_like_it_with_itself": 2, "bond_lengths_ang": {"H": [1.98], "N": [2.21, 2.23, 2.25]}, "height_over_the_clean_face's_outermost_heavy_atom_ang": 0.0, "binding_energy_eV": {"r²SCAN": 22.72, "RPBE": 22.67, "PBEsol": 22.65}, "shifts": [{"from": "the substrate's own line", "eV": {"r²SCAN": -0.81, "RPBE": -0.7, "PBEsol": -0.65}, "initial-state_part_in_r²SCAN_eV": -0.38, "final-state_part_in_r²SCAN_eV": -0.43}], "in_r²SCAN": {"bader_charge_without_and_with_the_hole_e": [0.99, 0.28], "range_of_the_like_atoms'_initial-state_shifts_from_this_one_eV": [0.0, 0.16], "correction_for_the_hole's_images_already_included_eV": 0.0}}, {"line": "Ta 4f7/2", "atom": "Ta6", "which_is": "surface Ta bonded to H and 3 N, and to C of the species", "atoms_like_it_with_itself": 2, "bond_lengths_ang": {"H": [2.02], "N": [2.22, 2.22, 2.24], "species C": [2.33]}, "height_over_the_clean_face's_outermost_heavy_atom_ang": 0.0, "binding_energy_eV": {"r²SCAN": 22.6, "RPBE": 22.56, "PBEsol": 22.54}, "shifts": [{"from": "the substrate's own line", "eV": {"r²SCAN": -0.93, "RPBE": -0.81, "PBEsol": -0.76}, "initial-state_part_in_r²SCAN_eV": -0.54, "final-state_part_in_r²SCAN_eV": -0.39}], "in_r²SCAN": {"bader_charge_without_and_with_the_hole_e": [1.01, 0.33], "range_of_the_like_atoms'_initial-state_shifts_from_this_one_eV": [0.0, 0.3], "correction_for_the_hole's_images_already_included_eV": 0.0}}, {"line": "Ta 4f7/2", "atom": "Ta7", "which_is": "surface Ta bonded to H and 3 N, and to S of the species", "atoms_like_it_with_itself": 1, "bond_lengths_ang": {"H": [2.05], "N": [2.24, 2.24, 2.25], "species S": [2.42]}, "height_over_the_clean_face's_outermost_heavy_atom_ang": 0.0, "binding_energy_eV": {"r²SCAN": 22.88, "RPBE": 22.82, "PBEsol": 22.79}, "shifts": [{"from": "the substrate's own line", "eV": {"r²SCAN": -0.64, "RPBE": -0.55, "PBEsol": -0.51}, "initial-state_part_in_r²SCAN_eV": -0.25, "final-state_part_in_r²SCAN_eV": -0.39}], "in_r²SCAN": {"bader_charge_without_and_with_the_hole_e": [1.19, 0.57], "correction_for_the_hole's_images_already_included_eV": 0.0}}], "agreement_of_the_functionals": {"shifts_whose_sign_they_agree_on": 7, "shifts_whose_sign_they_disagree_on": 0, "their_mean_span": "0.17 eV, or 15% of the shifts' mean size"}, "clean_face's_top_atoms'_binding_energies_in_r²SCAN_eV": ["Ta bonded to 3 N, 0.0 Å deep: 22.60", "Ta bonded to 6 N, 2.9 Å deep: 23.29"], "structure": {"about": "In Å, with z along the outward normal. The atoms with lines are numbered, and the rest of the species and the slab's nearest atoms follow.", "cell_ang": [[10.15, 0.0, 0.0], [-5.075, 8.79, 0.0], [0.0, 0.0, 23.0]], "atoms": ["S1 0.00 0.00 0.00", "C2 -0.21 3.32 -0.11", "C3 -1.18 2.62 0.84", "Ta4 -1.06 1.71 -1.67", "Ta5 4.01 4.59 -1.80", "Ta6 -1.06 4.66 -1.81", "Ta7 -1.08 -1.27 -1.76", "H -1.86 3.35 1.29", "H -1.93 1.93 0.31", "H -0.70 2.02 1.61", "H -0.37 4.45 0.07", "H 0.83 3.23 0.31", "H 4.86 5.99 -0.70", "N 2.33 4.60 -3.25", "Ta 1.53 3.15 -1.78", "N -0.19 6.09 -3.26", "N -2.74 4.63 -3.26", "N 4.88 3.15 -3.26", "N -2.75 -1.25 -3.26", "N -0.21 0.23 -3.19", "N -0.21 3.15 -3.22", "N 4.87 6.08 -3.24", "N -2.75 1.69 -3.23", "Ta 1.57 0.20 -1.77", "Ta -3.55 6.06 -1.80", "Ta -1.05 4.62 -4.67", "Ta 4.03 4.62 -4.67", "Ta -1.03 7.54 -1.80", "Ta -3.59 -2.69 -1.81", "Ta -1.05 -1.24 -4.65", "Ta 4.03 1.69 -1.79", "Ta 6.54 3.16 -1.80", "Ta -3.60 0.20 -1.80", "Ta -1.05 1.69 -4.63"]}, "run_times": ["the ground state of a slab in VASP, in PBEsol and then RPBE and then r²SCAN (93 atoms): 2,768 s on 16 vCPUs (AMD EPYC).", "a core hole of a slab in VASP, in PBEsol and then RPBE and then r²SCAN, 7 runs (93 atoms): 1,420 to 1,973 s each on 16 vCPUs (AMD EPYC, Intel Xeon)."]}